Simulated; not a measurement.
{"material": "amorphous SiO₂/largely crystalline HfO₂ with an oxide layer of 50% Ca and 50% Mg", "family": "dipole layers between amorphous silica and largely crystalline hafnia", "design": {"dopant": "Mg", "codopant": "Ca", "share": 50}, "added_cations_1e14_per_cm2": {"Ca": 3.63, "Mg": 3.63}, "method": "Learned potentials made this structure. NEP89 quenched the two films, and PET-MAD relaxed them, and then, with every mass set to 25 u, melted the middle of the stack at 5000 K, held it at 3200 K for 4.5 ps, cooled it to 1400 K in 9 ps and then to 100 K, and relaxed it. r²SCAN at 500 eV (PAW, Γ point, dipole correction) then relaxed it for up to 12 steps, towards 0.12 eV/Å. Atoms tagged 0 stayed where the potentials put them, and those tagged 2 moved as one body. The undoped stacks' and crystalline oxides' values were calculated beforehand in the DFT code, with the same PAW files. A threshold shift is the vacuum step of a blank, which is the same stack with a layer of HfO₂, less this stack's.", "check_against_measurements": "This method missed its check: for six elements, differences between mean shifts were 0.32 V off, where 0.25 was allowed and predicting no change gives 0.44. That supports a large change's direction, and not its size. The other quantities are unchecked. No measured shift was compared for Ca.", "limits": "There is no silicon channel, gate metal or fixed charge, and the layer was put at the interface by hand. The potentials have no explicit long-range electrostatics. PET-MAD's energies favour large dipoles more than r²SCAN's do, so it probably exaggerates differences between layers. The slab's free faces can set its gap. The melt's height is fixed by an assumed volume for each oxide, which the added thickness mostly repeats.", "note": "This is one small glass. Its step scatters from glass to glass by 0.6 to 1.2 V, depending on the layer, so only the mean of many is a prediction. A state's shares are as the DFT code divides it among the atoms, and another division would give other shares.", "zero_of_the_shifts": "The blank only adds HfO₂ to HfO₂, which should shift nothing, yet its vacuum step lies 0.26 ± 0.05 V from that of the stack with no layer, for an unknown cause. So the zero of these shifts is unsure by about that much, and those from the blank were mostly more negative than the measured ones.", "threshold_shift_of_all_cells_V": {"mean": -0.598, "standard_error": 0.076, "cells": 128, "mean_from_the_stack_with_no_layer": -0.333}, "r2SCAN": {"vacuum_step_hafnia_less_silica_eV": -1.726, "slab_gap_eV": 3.865, "highest_filled_state_shares": {"O": 0.95, "Si": 0.0, "Hf": 0.05, "Mg": 0.0, "Ca": 0.0}, "lowest_empty_state_shares": {"O": 0.4, "Si": 0.0, "Hf": 0.6, "Mg": 0.0, "Ca": 0.0}, "threshold_shift_V": -0.132, "largest_force_left_eV_per_angstrom": 0.075, "dopants": {"Ca": {"effective_coordination_number": 4.66, "oxygen_bond_angstrom": 2.35, "share_of_its_oxygens_on_Si": 0.47, "share_of_its_oxygens_on_Hf": 0.53}, "Mg": {"effective_coordination_number": 4.05, "oxygen_bond_angstrom": 1.98, "share_of_its_oxygens_on_Si": 0.58, "share_of_its_oxygens_on_Hf": 0.5}}, "Si_O_Si_bridges": 43, "oxygens_on_one_Si": 10, "O_O_bonds": 0}, "structure_from_the_learned_potentials": {"cell_angstrom": [10.5, 10.5, 28.0], "elements": "O O Si O Si O O O O O Si Si O O O O O O O Si O O Si O O O O O Si O O O O Si O Si O Si O O Si O O O Si O O O Si O Si Si Si Si Si O O O O O O O O O Si Si Si Si O Si O Si Hf O O O Hf Hf O O O O O O Hf Hf O O O O O O O O O O O O O O O Hf Hf O O Hf Hf O O Hf Hf O O O Hf O O Hf Hf Hf O Hf O O O O O Hf O O Hf Hf O Hf O O O O Hf Hf O O Hf Hf Mg Ca O Ca O O Mg O Ca O O Mg Ca Mg O O", "tags": "0001001101111000001110110011010100000101011001001011111111001111100000001122122121212221211112212222221121111222212211221121211222112111121211121111111111111111", "positions_angstrom": [[3.497, 2.172, 6.14], [4.709, 10.22, 8.467], [0.591, 2.062, 8.502], [7.298, 2.486, 9.038], [2.102, 1.363, 6.15], [1.678, 7.81, 5.043], [0.833, 2.098, 10.115], [10.328, 4.461, 12.368], [9.574, 1.588, 8.159], [8.68, 0.738, 10.459], [6.979, 3.964, 9.541], [8.838, 4.24, 11.804], [5.741, 4.023, 10.635], [1.025, 2.388, 5.485], [9.637, 4.157, 6.233], [4.038, 8.484, 5.694], [7.383, 0.137, 8.109], [5.687, 0.768, 6.3], [4.878, 8.169, 10.58], [4.234, 4.372, 11.065], [0.126, 5.939, 9.855], [10.448, 8.305, 8.775], [4.578, 1.004, 9.436], [8.361, 4.41, 10.248], [1.365, 6.654, 7.423], [8.922, 6.267, 7.854], [8.444, 7.302, 10.403], [2.362, 7.804, 9.711], [2.509, 8.99, 5.8], [9.349, 7.59, 13.008], [2.26, 10.498, 5.275], [3.094, 0.874, 10.022], [4.19, 7.248, 8.071], [8.236, 1.189, 8.977], [9.948, 6.637, 5.508], [6.011, 10.142, 7.442], [7.526, 5.428, 5.814], [3.901, 7.285, 9.661], [5.747, 3.474, 6.215], [4.961, 9.828, 12.662], [4.978, 2.168, 6.755], [7.981, 5.49, 12.492], [9.844, 0.53, 12.917], [4.911, 2.234, 8.398], [9.001, 5.64, 6.362], [6.71, 7.766, 12.409], [5.216, 6.1, 6.175], [1.629, 1.094, 7.699], [2.291, 2.007, 10.827], [0.963, 3.523, 7.862], [5.164, 8.252, 12.202], [9.572, 6.926, 9.228], [5.785, 0.691, 12.326], [6.022, 2.716, 14.77], [8.18, 7.108, 12.023], [3.821, 5.804, 10.377], [4.119, 7.392, 13.06], [3.03, 3.432, 10.466], [6.573, 4.87, 8.268], [2.074, 9.091, 7.353], [8.367, 2.727, 12.232], [5.53, 1.087, 10.761], [7.32, 0.359, 12.609], [3.825, 4.371, 12.645], [8.658, 1.109, 12.052], [6.244, 4.941, 6.661], [4.938, 7.596, 6.703], [1.471, 7.997, 8.348], [6.199, 8.6, 6.975], [1.042, 6.544, 5.824], [1.518, 5.007, 5.54], [0.704, 3.779, 6.26], [9.705, 9.285, 18.779], [4.824, 2.735, 18.674], [6.354, 6.61, 21.142], [9.854, 4.087, 20.952], [6.39, 3.976, 18.901], [8.104, 5.494, 21.434], [8.1, 9.374, 22.888], [8.126, 0.105, 19.207], [6.354, 4.085, 20.951], [8.17, 5.201, 19.312], [2.854, 6.609, 21.144], [3.149, 10.198, 16.965], [4.603, 5.495, 21.434], [1.102, 0.247, 21.42], [8.107, 6.935, 22.954], [7.961, 2.733, 18.526], [9.853, 1.366, 21.134], [2.668, 2.118, 17.529], [6.397, 7.631, 17.397], [1.727, 2.114, 14.969], [4.624, 5.224, 19.324], [4.601, 9.375, 22.892], [4.604, 6.934, 22.958], [1.118, 5.252, 19.257], [6.351, 9.338, 20.939], [4.602, 4.121, 22.904], [9.854, 6.612, 21.132], [4.601, 1.679, 22.949], [9.854, 9.341, 20.937], [6.354, 8.084, 22.525], [4.551, 6.488, 17.671], [4.535, 0.052, 19.235], [2.854, 9.335, 20.938], [8.276, 6.562, 17.729], [9.927, 3.662, 18.782], [1.098, 10.081, 19.058], [4.667, 2.295, 15.611], [1.102, 5.495, 21.433], [9.854, 8.082, 22.52], [1.104, 4.121, 22.905], [1.103, 1.678, 22.951], [1.052, 2.733, 19.302], [2.854, 8.084, 22.525], [2.852, 1.362, 21.133], [1.05, 6.727, 15.347], [4.497, 1.221, 17.383], [9.853, 2.828, 22.532], [6.353, 2.828, 22.531], [2.318, 1.721, 12.394], [1.266, 1.057, 16.531], [8.102, 4.121, 22.907], [6.401, 5.161, 17.329], [2.852, 4.085, 20.949], [2.642, 7.613, 17.569], [2.885, 5.015, 17.32], [4.602, 0.246, 21.419], [1.098, 6.934, 22.955], [6.353, 1.362, 21.136], [8.156, 1.2, 17.187], [2.754, 3.706, 18.862], [8.103, 1.679, 22.953], [2.974, 9.23, 18.789], [10.075, 2.034, 17.184], [9.273, 10.016, 16.895], [8.086, 8.057, 19.138], [1.102, 9.374, 22.891], [1.134, 6.164, 17.28], [8.103, 0.248, 21.419], [4.612, 6.569, 15.628], [4.621, 8.027, 19.07], [6.364, 9.148, 18.768], [2.853, 2.828, 22.529], [3.351, 2.573, 13.901], [9.798, 5.624, 14.378], [1.112, 10.018, 15.101], [1.48, 5.436, 11.243], [6.304, 0.161, 17.291], [8.314, 6.691, 15.703], [6.534, 5.947, 15.54], [10.192, 7.534, 17.877], [9.646, 8.85, 14.849], [9.913, 4.963, 17.204], [7.322, 2.105, 15.516], [4.495, 5.666, 13.911], [2.781, 8.274, 15.229], [1.033, 0.869, 13.609], [5.413, 1.947, 13.331], [6.015, 4.315, 14.498]]}, "structure_after_r2SCAN": {"cell_angstrom": [10.5, 10.5, 28.0], "elements": "O O Si O Si O O O O O Si Si O O O O O O O Si O O Si O O O O O Si O O O O Si O Si O Si O O Si O O O Si O O O Si O Si Si Si Si Si O O O O O O O O O Si Si Si Si O Si O Si Hf O O O Hf Hf O O O O O O Hf Hf O O O O O O O O O O O O O O O Hf Hf O O Hf Hf O O Hf Hf O O O Hf O O Hf Hf Hf O Hf O O O O O Hf O O Hf Hf O Hf O O O O Hf Hf O O Hf Hf Mg Ca O Ca O O Mg O Ca O O Mg Ca Mg O O", "tags": "0001001101111000001110110011010100000101011001001011111111001111100000001122122121212221211112212222221121111222212211221121211222112111121211121111111111111111", "positions_angstrom": [[3.497, 2.172, 6.14], [4.709, 10.22, 8.467], [0.591, 2.062, 8.502], [7.314, 2.496, 9.058], [2.102, 1.363, 6.15], [1.678, 7.81, 5.043], [0.851, 2.124, 10.104], [10.441, 4.51, 12.299], [9.574, 1.588, 8.159], [8.687, 0.73, 10.453], [6.999, 3.98, 9.542], [8.948, 4.325, 11.726], [5.768, 4.053, 10.645], [1.025, 2.388, 5.485], [9.637, 4.157, 6.233], [4.038, 8.484, 5.694], [7.383, 0.137, 8.109], [5.687, 0.768, 6.3], [4.939, 8.323, 10.468], [4.248, 4.444, 10.988], [0.058, 6.011, 9.94], [10.448, 8.305, 8.775], [4.598, 1.004, 9.421], [8.391, 4.463, 10.197], [1.365, 6.654, 7.423], [8.922, 6.267, 7.854], [8.309, 7.371, 10.264], [2.369, 7.822, 9.716], [2.509, 8.99, 5.8], [9.389, 7.817, 12.717], [2.26, 10.498, 5.275], [3.12, 0.909, 10.013], [4.19, 7.248, 8.071], [8.236, 1.189, 8.977], [9.948, 6.637, 5.508], [6.011, 10.142, 7.442], [7.526, 5.428, 5.814], [3.935, 7.371, 9.644], [5.747, 3.474, 6.215], [5.008, 9.928, 12.662], [4.978, 2.168, 6.755], [8.131, 5.607, 12.414], [9.87, 0.612, 12.882], [4.911, 2.234, 8.398], [9.001, 5.64, 6.362], [6.649, 7.744, 12.391], [5.216, 6.1, 6.175], [1.629, 1.094, 7.699], [2.34, 2.103, 10.744], [0.963, 3.523, 7.862], [5.149, 8.368, 12.096], [9.536, 6.961, 9.211], [5.834, 0.792, 12.274], [6.065, 3.136, 14.395], [8.172, 7.212, 11.891], [3.912, 5.895, 10.333], [3.944, 7.554, 12.766], [3.084, 3.505, 10.33], [6.573, 4.87, 8.268], [2.074, 9.091, 7.353], [8.443, 2.813, 12.156], [5.604, 1.056, 10.691], [7.355, 0.457, 12.631], [3.719, 4.521, 12.536], [8.679, 1.19, 12.017], [6.244, 4.941, 6.661], [4.938, 7.596, 6.703], [1.471, 7.997, 8.348], [6.199, 8.6, 6.975], [1.042, 6.544, 5.824], [1.518, 5.007, 5.54], [0.704, 3.779, 6.26], [9.847, 9.763, 18.31], [4.972, 3.257, 18.236], [6.506, 7.16, 20.668], [10.006, 4.637, 20.478], [6.528, 4.508, 18.428], [8.256, 6.045, 20.96], [8.252, 9.924, 22.414], [8.279, 0.612, 18.75], [6.506, 4.636, 20.476], [8.312, 5.723, 18.84], [3.006, 7.16, 20.67], [3.389, 10.624, 16.534], [4.755, 6.046, 20.96], [1.254, 0.797, 20.946], [8.259, 7.485, 22.48], [8.068, 3.244, 18.114], [10.005, 1.917, 20.66], [2.792, 2.478, 17.244], [6.545, 8.157, 16.968], [1.691, 2.517, 14.783], [4.784, 5.75, 18.857], [4.753, 9.925, 22.418], [4.756, 7.484, 22.483], [1.262, 5.796, 18.791], [6.503, 9.888, 20.465], [4.754, 4.671, 22.429], [10.006, 7.163, 20.658], [4.754, 2.229, 22.475], [10.006, 9.891, 20.463], [6.506, 8.635, 22.051], [4.728, 7.002, 17.224], [4.696, 0.55, 18.81], [3.006, 9.886, 20.464], [8.384, 7.072, 17.262], [10.052, 4.172, 18.323], [1.249, 10.604, 18.483], [4.711, 2.801, 15.275], [1.255, 6.045, 20.959], [10.006, 8.633, 22.045], [1.256, 4.671, 22.431], [1.255, 2.229, 22.477], [1.183, 3.288, 18.892], [3.006, 8.634, 22.051], [3.005, 1.912, 20.659], [1.253, 7.085, 14.883], [4.642, 1.692, 17.001], [10.006, 3.379, 22.058], [6.505, 3.378, 22.056], [2.407, 1.868, 12.308], [1.328, 1.395, 16.329], [8.254, 4.671, 22.433], [6.564, 5.674, 16.831], [3.004, 4.636, 20.475], [2.79, 8.073, 17.145], [3.036, 5.456, 16.841], [4.754, 0.796, 20.944], [1.251, 7.484, 22.48], [6.505, 1.912, 20.662], [8.278, 1.704, 16.798], [2.909, 4.184, 18.409], [8.255, 2.229, 22.479], [3.144, 9.703, 18.33], [10.179, 2.535, 16.87], [9.46, 10.561, 16.465], [8.24, 8.562, 18.687], [1.254, 9.924, 22.417], [1.299, 6.642, 16.84], [8.255, 0.799, 20.945], [4.778, 7.077, 15.218], [4.781, 8.528, 18.632], [6.512, 9.659, 18.328], [3.005, 3.378, 22.054], [3.32, 2.872, 13.749], [9.939, 5.892, 14.186], [1.261, 10.366, 14.889], [1.559, 5.685, 11.256], [6.45, 0.64, 16.864], [8.429, 7.177, 15.262], [6.67, 6.412, 14.962], [10.327, 8.043, 17.353], [9.772, 9.207, 14.464], [10.065, 5.443, 16.709], [7.386, 2.614, 15.165], [4.349, 5.902, 13.751], [2.935, 8.741, 14.784], [1.03, 1.222, 13.469], [5.479, 2.17, 13.09], [6.017, 4.718, 14.073]]}, "run_times": ["melt and quench of 2 cells with the learned potential PET-MAD, 64 runs (160 atoms): 2,110 to 10,808 s each on 4 vCPUs (AMD EPYC, Intel Xeon).", "r²SCAN relaxation, 128 runs (160 atoms): 82 to 822 s each on 16 vCPUs (AMD EPYC, Intel Xeon).", "HSE06 single point, 4 runs (160 atoms): 378 to 899 s each on 16 vCPUs (AMD EPYC, Intel Xeon)."]}